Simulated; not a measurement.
{"formula": "Ga2Sn3Br8", "space_group": "C2/m", "property": "Bader charges", "method": {"name": "r²SCAN+rVV10, with Bader's analysis of the density", "program": "our DFT code", "known_error": "In our tests on over 100 crystals, our DFT code's and VASP's mean charges of an element differed by 0.01 e in the median, and by about 0.3 e at most, in perchlorates, where our DFT code's match a calculation with all the electrons."}, "notes": ["Sites are numbered by element in the order of the structure's list, and are given only where an element's atoms differ by 0.05 e or more.", "A Bader charge is not an oxidation state: in a salt it's usually smaller, and in an alloy it also counts how the atoms share the space.", "Our own script averages the atoms' charges, and gives any maximum of the density on a bond between two like atoms of a non-metal or metalloid to those atoms.", "The values leave out spin–orbit coupling.", "The remaining notes are on the crystal's structure and ground state.", "The gap of a halide in r²SCAN+rVV10 is typically 25 to 35% too narrow, by our tests."], "caution": "The crystal's structure or ground state is in some doubt; see the notes after the results.", "values": {"mean_charges_e": {"Ga": 0.67, "Sn": 1.17, "Br": -0.61}, "charges_of_unlike_sites_e": {"Br1": -0.63, "Br2": -0.56, "Br3": -0.62}, "mean_basin_volumes_Å3": {"Ga": 25.2, "Sn": 24.0, "Br": 38.8}}, "structure": {"cell": {"a": 13.912, "b": 7.972, "c": 7.957, "beta": 89.56}, "sites": [["Ga", "4i", 0.283, 0, 1.0025], ["Sn", "2a", 0, 0, 0], ["Sn", "4h", 0, 0.2418, 0.5], ["Br", "4i", 0.144, 0, 0.2752], ["Br", "4i", 0.3816, 0, 0.6175], ["Br", "8j", 0.1155, 0.252, 0.8095]], "relaxed_in": "r²SCAN+rVV10", "starting_structure": "a calculated one from the Alexandria database"}, "ground_state": {"method": "r²SCAN+rVV10", "program": "our DFT code", "energy_above_hull_meV_per_atom": 95, "magnetic_order": "none"}, "notes_on_the_results": {"notes": ["The remaining notes are on the crystal's structure and ground state.", "The crystal's relaxation moved far from the starting structure."]}, "run_times": {"this_property": ["Our DFT code, r²SCAN+rVV10 single point with Bader charges (13 atoms, 90 k-points): 15 s on 16 vCPUs (Intel Xeon)."]}}